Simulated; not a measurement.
{"formula": "AgNb2Se4", "space_group": "P3m1", "property": "orbital make-up of the electronic states", "method": {"name": "r²SCAN+rVV10, with Löwdin's projections of the states", "program": "our DFT code", "known_error": "In our tests on 61 crystals, our DFT code and VASP agreed within 0.05 eV on a centre and 1 point on a share nine times in ten, but another choice of orbitals often changes a share by 10 to 60% of itself, and typically moves a centre by 0.1 eV, or by 0.3 for an early metal's d and 0.7 for a metal's p."}, "notes": ["Our DFT code projects the states on free atoms' orbitals, made orthogonal by Löwdin's method, and our own script averages over energy, so counts and shares are approximate.", "A shell's centre is the mean energy of the middle 80% of its filled states, over all its element's atoms, and its marks are the means around their 10% and 90% points. Its count includes its share of the bonds, so a formally empty shell has one too.", "Energies are from the Fermi level, and states are counted down to −12 eV, or −17 for Nb 4d and Se 4p. A shell may have gaps between its marks, so its centre is a mean and needn't be a level. Weight in a distant band can pull a mark far out, and the centre too.", "Densities of states are of both spins, and are converged to about 5%, except beside narrow peaks and in dips. Those at the Fermi level are averaged over about 0.1 eV, so beside a steep edge they take in its tail.", "The rest of the states lies in shells that aren't named, such as most elements' outer s, or in no orbital, as between the atoms. Most metals' empty p shells aren't projected on, so their neighbours' counts and shares take in part of that weight.", "These states are calculated without spin–orbit coupling, which would split Se 4p."], "values": {"filled_shells": {"Ag 4d": {"electrons_per_atom": 9.8, "centre_eV": -4.51, "lower_mark_eV": -5.8, "upper_mark_eV": -3.0}, "Nb 4d": {"electrons_per_atom": 4.2, "centre_eV": -2.63, "lower_mark_eV": null, "upper_mark_eV": -0.2}, "Se 4p": {"electrons_per_atom": 4.4, "centre_eV": -3.38, "lower_mark_eV": -5.8, "upper_mark_eV": -1.5}}, "states_at_the_fermi_level_per_eV_per_atom": 0.5, "mean_states_per_eV_per_atom_in_ranges_from_the_fermi_level": {"−1.5 to 0 eV": 0.4, "−0.3 to 0 eV": 0.76, "0 to 0.3 eV": 0.34, "0 to 1.5 eV": 0.19}, "shares_at_the_fermi_level_percent": {"Nb 4d": 75, "Se 4p": 19, "Ag 4d": 1, "the rest": 5}, "states_at_the_fermi_level_per_eV_per_atom_of_its_element": {"Ag 4d": 0.024, "Nb 4d": 1.32, "Se 4p": 0.17}}, "structure": {"cell": {"a": 3.498, "c": 14.078}, "sites": [["Ag", "1a", 0, 0, 0], ["Nb", "1a", 0, 0, 0.2522], ["Nb", "1b", "1/3", "2/3", 0.7047], ["Se", "1a", 0, 0, 0.5895], ["Se", "1a", 0, 0, 0.8214], ["Se", "1b", "1/3", "2/3", 0.1338], ["Se", "1b", "1/3", "2/3", 0.3675]], "relaxed_in": "r²SCAN+rVV10", "starting_structure": "a calculated one, made by putting other elements into a structure from the Materials Project or the Crystallography Open Database and relaxing it with the learned potential PET-OMat"}, "ground_state": {"method": "r²SCAN+rVV10", "program": "our DFT code", "energy_above_hull_meV_per_atom": 38, "magnetic_order": "none"}, "notes_on_the_results": {"notes": ["Part of Nb 4d lies far down, among the s bands, which pull its lower mark down to −8.1 eV, so that isn't given as a value.", "Within 1.5 eV of the Fermi level the density of states, per eV and atom and averaged over about 0.1 eV, is highest (0.97) at −0.30 eV. It stays above half of that from −0.47 to +0.03 eV. Within 1.5 eV of the Fermi level it is lowest (0.005) at −0.85 eV."]}, "run_times": {"this_property": ["Our DFT code, r²SCAN+rVV10 single point with density of states (7 atoms, 432 k-points, 2,420-point k-mesh for the density of states): 24 s on 16 vCPUs (AMD EPYC)."]}}